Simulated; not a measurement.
{"formula": "CrNi9Ge2", "space_group": "P4/mmm", "property": "orbital make-up of the electronic states", "method": {"name": "r²SCAN, with Löwdin's projections of the states", "program": "our DFT code", "known_error": "In our tests on 61 crystals, our DFT code and VASP agreed within 0.05 eV on a centre and 1 point on a share nine times in ten, but another choice of orbitals often changes a share by 10 to 60% of itself, and typically moves a centre by 0.1 eV, or by 0.3 for an early metal's d and 0.7 for a metal's p."}, "notes": ["Our DFT code projects the states on free atoms' orbitals, made orthogonal by Löwdin's method, and our own script averages over energy, so counts and shares are approximate.", "A shell's centre is the mean energy of the middle 80% of its filled states, over all its element's atoms, and its marks are the means around their 10% and 90% points. Its count includes its share of the bonds, so a formally empty shell has one too.", "Energies are from the Fermi level, and states are counted down to −12 eV, or −17 for Cr 3d, Ge 4s and Ge 4p. A shell may have gaps between its marks, so its centre is a mean and needn't be a level. Weight in a distant band can pull a mark far out, and the centre too.", "Densities of states are of both spins, and are converged to about 5%, except beside narrow peaks and in dips. Those at the Fermi level are averaged over about 0.1 eV, so beside a steep edge they take in its tail.", "The rest of the states lies in shells that aren't named, such as most elements' outer s, or in no orbital, as between the atoms. Most metals' empty p shells aren't projected on, so their neighbours' counts and shares take in part of that weight.", "The remaining notes are on the crystal's structure and ground state.", "r²SCAN puts the magnetic metals Cr, Fe and Co too low in energy beside many of their compounds, so one that has been made can seem unstable, most of all where that element is among its competing phases.", "r²SCAN can give a metal moments that are too large, or that the real one lacks, and can choose the wrong order."], "caution": "The crystal's structure or ground state is in some doubt; see the notes after the results.", "structure": {"cell": {"a": 3.53, "c": 10.579}, "sites": [["Cr", "1a", 0, 0, 0], ["Ni", "1c", 0.5, 0.5, 0], ["Ni", "2e", 0, 0.5, 0.5], ["Ni", "2h", 0.5, 0.5, 0.3335], ["Ni", "4i", 0, 0.5, 0.1653], ["Ge", "2g", 0, 0, 0.333]], "relaxed_in": "r²SCAN", "starting_structure": "a calculated one from the Alexandria database"}, "values": {"filled_shells": {"Cr 3d": {"electrons_per_atom": 5.1, "centre_eV": -2.55, "lower_mark_eV": -4.6, "upper_mark_eV": -0.5}, "Ni 3d": {"electrons_per_atom": 8.9, "centre_eV": -2.07, "lower_mark_eV": -4.0, "upper_mark_eV": -0.6}, "Ge 4s": {"electrons_per_atom": 1.5, "centre_eV": -9.92, "lower_mark_eV": -11.8, "upper_mark_eV": -3.7}, "Ge 4p": {"electrons_per_atom": 3.1, "centre_eV": -5.0, "lower_mark_eV": -7.3, "upper_mark_eV": -2.2}}, "states_at_the_fermi_level_per_eV_per_atom": 0.64, "mean_states_per_eV_per_atom_in_ranges_from_the_fermi_level": {"−1.5 to 0 eV": 1.86, "−0.3 to 0 eV": 1.19, "0 to 0.3 eV": 0.63, "0 to 1.5 eV": 0.57}, "shares_at_the_fermi_level_percent": {"Ni 3d": 80, "Cr 3d": 13, "Ge 4p": 4, "Ge 4s": 1, "the rest": 4}, "states_at_the_fermi_level_per_eV_per_atom_of_its_element": {"Cr 3d": 0.97, "Ni 3d": 0.69, "Ge 4s": 0.023, "Ge 4p": 0.14}}, "ground_state": {"method": "r²SCAN", "program": "our DFT code", "energy_above_hull_meV_per_atom": 18, "magnetic_order": "ferromagnetic", "kind_of_order_is_decided_in_this_method": false}, "notes_on_the_results": {"notes": ["Within 1.5 eV of the Fermi level the density of states, per eV and atom and averaged over about 0.1 eV, is highest (3.02) at −1.25 eV. It stays above half of that from −1.88 to −0.73 eV, which reaches beyond those 1.5 eV. Within 1.5 eV of the Fermi level it is lowest (0.45) at +0.95 eV.", "The remaining notes are on the crystal's structure and ground state.", "The magnetic order is undecided, since the lowest states are too close to rank with confidence."]}, "run_times": {"this_property": ["Our DFT code, r²SCAN single point with density of states (12 atoms, 400 k-points, 2,527-point k-mesh for the density of states, spin-polarised): 1.8 min on 16 vCPUs (AMD EPYC)."]}}